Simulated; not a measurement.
{"title": "Dissociative adsorption, on bare Ta(110): SiH₄ dissociates at its bond to H", "sort": "dissociative adsorption", "process": "Steps of this sort occur in chemical vapour and atomic layer deposition. These molecules and this surface are one of many combinations that were calculated for comparison, and need not be a working process.", "equation": "SiH₄ → SiH₃* + H*", "notation": "A star marks what is bound to the surface.", "surface": "bare Ta(110)", "molecules": ["SiH₄, silane"], "series": [{"series": "on several surfaces: SiH₄ dissociates at its bond to H", "what_changes": "the surface", "here": "bare Ta(110)"}, {"series": "on bare Ta(110): MH₄ dissociates at its bond to H", "what_changes": "the central atom M", "here": "Si"}, {"series": "on bare Ta(110): SiL₄ dissociates at its bond to L", "what_changes": "the ligand L", "here": "H"}, {"series": "on bare Ta(110): a precursor of Si dissociates at its bond to H", "what_changes": "the rest of the precursor", "here": "SiH₄"}, {"series": "on bare Ta(110): SiH₄ loses one H after another, the first as it arrives from the gas", "what_changes": "the number of ligands already lost", "here": 0}], "method": {"slab": "The slab was cut from the bulk crystal, with 4 atomic layers. The lowest 2 are held at the bulk's places. The cell has r²SCAN+rVV10's own lattice constants. For this record DFT relaxed all but the 32 held atoms of the slab's 64 (Ta₆₄), in a periodic cell of 11.41 by 11.41 Å at 109° (1.23 nm²) that is 25 Å high.", "dft": "Plane-wave PAW DFT in our DFT code, with a cutoff of 510 eV (around which the plane waves fade out), a 3×3 mesh of k-points shifted from Γ by 0.5 and 0.5 of a step, Gaussian smearing of 0.2 eV and a dipole correction. Each gas is one molecule in a box, at the same cutoff. Structures were converged on r²SCAN+rVV10's own forces, to 0.03 eV/Å unless a doubt says otherwise, by our optimiser, in which a learned potential only chooses the next point. Each energy is then a single point with a search for lower electronic states, magnetic ones included. The values in rev-vdW-DF2 and RPBE are such single points on r²SCAN+rVV10's structures, and not those methods' own minima or saddles. RPBE has no dispersion term, so can put a state that dispersion binds, as it does a large adsorbed molecule, far too high.", "search": "Paths were searched with the potential PET-MAD (PET-MAD-S 1.6, learned from r²SCAN without spin), with D3(BJ) added. From 8 choices of reacting atoms it relaxed 220 poses with the bonds half made, tried to climb from 33 of them to saddles, and drove the bonds from 20 other starts, and found 16 paths, repeats included. The choices were of these sorts: over one Ta atom; with the molecule's Si brought to a Ta atom bonded to ten Ta, and its H to a Ta atom bonded to ten Ta; with only the ligand brought to a Ta atom bonded to ten Ta. A second learned potential made 111 further searches for saddles and relaxed 200 poses of the adsorbed gas. One of the lowest paths was then tried in DFT. A lower path, or another reaction altogether, may exist. Any barrier between the gas and the path's start wasn't searched for in DFT.", "zero_point_terms": "They are harmonic, from the vibrations of 7 atoms at and around the reacting bonds, with all the others held. Each is for r²SCAN+rVV10's own states, and needn't suit a method whose value is between others."}, "known_errors": ["This sort of step missed our check against measurements. Against 10 barriers from the gas to the dissociation of H₂, CH₄ and NH₃ on elemental metals, derived from experiments, r²SCAN+rVV10 was off by 0.34 eV on average (55% of their mean size), and too low in 9. Of 24 differences over 0.3 eV between those cases, r²SCAN+rVV10 had the right sign in 24, and was off by 0.26 eV (35%) on average. Most of the references are for a rigid face, where ours relaxes. That of H₂ on Ru is on the way in from the gas, where ours is a later saddle. No precursor was checked.", "In 97 random steps of this kind, searched with one potential, a second search with twice the tries found a path more than 0.1 eV lower, or one with no barrier, in 16, where barriers averaged 0.9 eV. Three slower ones hadn't ended, and neither search can find a mechanism that wasn't among its routes.", "On our structures, mostly of non-metals, VASP's single points repeated 133 of r²SCAN+rVV10's barriers to 0.008 eV on average (1% of their mean size), and 159 reaction energies to 0.012 eV (1%). A finer k-mesh moved such values by under 0.01 eV on average (under 1%), and by 0.17 eV at most.", "Energies are electronic ones, extrapolated to no smearing, with no zero-point, thermal or entropy terms and no spin–orbit coupling. They hold for this slab and coverage, and the slab's size wasn't varied for this case."], "doubts": ["Some of these results are doubtful; see the notes after them."], "reacting_bonds": {"site_and_mechanism": "with the molecule's Si brought to a Ta atom bonded to ten Ta, and its H to a Ta atom bonded to ten Ta", "bonds_to_break": ["Si65–H67"], "pairs_that_the_search_drew_together": ["Si65–Ta50", "H67–Ta62"]}, "outcome": "No barrier was found along this path. DFT followed it downhill to the reacted state. It starts 0.15 eV below the reactants apart, with the gas's nearest atom 3.5 Å from one of the surface's.", "values": [{"quantity": "barrier from the path's start to its end", "definition": "No saddle was found, in r²SCAN+rVV10. The other methods didn't test that.", "eV": {"r²SCAN+rVV10": 0.0}}, {"quantity": "reaction energy, with further reactions", "definition": "The energy of the path's end less that of the reactants apart. It's negative where the step releases energy. The product is the minimum in which this path ends, and may not be the lowest. It isn't that of the equation as written, since other bonds have changed too (in the path's end, Ta51–Si65, Ta51–H66, Ta52–H66, Ta58–H68, Ta62–Si65, Ta62–H68, Ta63–Si65, Ta63–H66 and 1 more formed, and Si65–H66 and Si65–H68 parted).", "eV": {"r²SCAN+rVV10": -4.36, "rev-vdW-DF2": -3.67, "RPBE": -3.07}, "agreement": "The slab's 2 methods with dispersion agree on the sign, and span 0.69 eV, or 16% of r²SCAN+rVV10's value. RPBE, without dispersion, has the same sign as r²SCAN+rVV10.", "zero_point_term_to_add_eV": {"r²SCAN+rVV10": -0.05}}, {"quantity": "reaction energy to the lowest product found", "definition": "The same equation's energy, to the lowest product of a separate search over sites and conformers, which a learned potential proposed and DFT relaxed. No path to that product was calculated. This case's series take this value. Its route or site, before it relaxed: with the molecule's Si brought to a Ta atom bonded to ten Ta, and its H to a Ta atom bonded to ten Ta. In it Si65 is bonded to H67, H68, H69, Ta51, Ta50 and Ta62; H66 is bonded to Ta49, Ta50 and Ta61.", "eV": {"r²SCAN+rVV10": -3.33, "rev-vdW-DF2": -2.79, "RPBE": -2.26}, "agreement": "The slab's 2 methods with dispersion agree on the sign, and span 0.54 eV, or 16% of r²SCAN+rVV10's value. RPBE, without dispersion, has the same sign as r²SCAN+rVV10."}], "states": {"about": "All of these are r²SCAN+rVV10's, unless a key names another method. An atom's number is its place in the cell, and a bonded neighbour is any atom within about 1.3 times the sum of the covalent radii, which at a saddle can be a mere contact. Energies count from the surface before the step, with any arriving gas far away. Stiff vibrations are the harmonic ones above 1300 cm⁻¹, of the atoms around the reacting bonds alone. Where a molecule has no bound empty level, its LUMO is a state of its box. A d band's centre is taken from 10 eV below the Fermi level to 5 eV above. The dipole is the whole cell's, and is positive where its positive end is on top.", "in_order": [{"state": "the surface before the step", "is": "a minimum", "bonded_neighbours_Å": {"Ta50": "10 Ta at 2.78 to 3.30", "Ta62": "10 Ta at 2.78 to 3.29"}, "bader_charges_e": {"Ta50": -0.13, "Ta62": -0.13}, "work_function_eV": 4.98, "d_band_centres_from_the_fermi_level_eV": {"Ta50": 0.65, "Ta62": 0.65}, "dipole_e_Å": 0.04}, {"state": "the arriving gas", "is": "a molecule of SiH₄", "lengths_Å": {"Si65–H67": 1.48}, "stiff_vibrations_per_cm": [2237, 2242, 2242, 2244], "bonded_neighbours_Å": {"Si65": "H66 1.48, H68 1.48, H67 1.48, H69 1.48", "H67": "Si65 1.48"}, "bader_charges_e": {"Si65": 2.77, "H67": -0.69}, "homo_lumo_gap_eV": {"r²SCAN+rVV10": 8.81}}, {"state": "the path's start", "is": "no minimum, but the point from which DFT's free relaxation began, as the potential's search placed it", "energy_eV": -0.15, "lengths_Å": {"Si65–H67": 1.49, "Si65–Ta50": 4.6, "H67–Ta62": 3.57}}, {"state": "the path's end", "is": "a minimum", "energy_eV": -4.36, "lengths_Å": {"Si65–H67": 2.59, "Si65–Ta50": 2.76, "H67–Ta62": 2.01}, "stiff_vibrations_per_cm": [2159], "bonded_neighbours_Å": {"Ta50": "H67 2.06, Si65 2.76, 10 Ta at 2.84 to 3.35", "Ta62": "H68 2.01, H67 2.01, Si65 2.54, 10 Ta at 2.78 to 3.59", "Si65": "H69 1.49, Ta51 2.48, Ta62 2.54, Ta50 2.76, Ta63 2.94", "H67": "Ta61 1.97, Ta62 2.01, Ta50 2.06"}, "bader_charges_e": {"Ta50": 0.32, "Ta62": 0.42, "Si65": 0.09, "H67": -0.57, "sum over the atoms from the gas": -2.29}, "work_function_eV": 4.88, "dipole_e_Å": 0.11, "other_bonds_since_the_reactants": "Ta50–H67, Ta51–Si65, Ta51–H66, Ta52–H66, Ta58–H68, Ta61–H67, Ta62–Si65, Ta62–H68 and 3 more formed, and Si65–H66 and Si65–H68 parted"}]}, "structures": {"about": "Positions in Å of the reacting groups and the atoms that hold them, with the vacuum along +z. The slab is periodic in its plane, so two bonded atoms may be printed a cell apart. The minima and saddles are r²SCAN+rVV10's.", "the path's start": "Ta50 2.86 8.06 12.88; Ta51 1.90 10.76 12.87; Ta52 0.95 13.45 12.87; Ta58 -2.86 8.07 12.87; Ta61 0.95 5.37 12.87; Ta62 -0.01 8.07 12.88; Ta63 -0.95 10.76 12.87; Si65 1.81 8.43 17.35; H66 2.47 9.73 17.05; H67 1.55 7.72 16.07; H68 0.53 8.67 18.05; H69 2.70 7.60 18.19", "the path's end": "Ta50 2.83 8.02 12.98; Ta51 2.00 10.91 12.91; Ta52 0.91 13.49 12.87; Ta58 -2.90 8.10 12.89; Ta61 0.99 5.32 12.87; Ta62 -0.06 7.97 12.98; Ta63 -0.88 10.72 13.04; Si65 1.16 9.40 14.69; H66 0.57 11.87 13.95; H67 1.37 6.93 13.94; H68 -1.48 8.97 13.98; H69 1.00 9.37 16.17"}, "notes_on_the_results": {"doubts": ["Off the path, the search met a minimum at -2.78 eV in r²SCAN+rVV10, in which bonds have already changed (Ta49–H69, Ta50–H69, Ta61–Si65, Ta61–H69 and Ta62–Si65 formed, and Si65–H69 parted). So there may be an easier way, and no value counts from it.", "By the path's end, Ta51–Si65, Ta51–H66, Ta52–H66, Ta58–H68, Ta62–Si65, Ta62–H68, Ta63–Si65, Ta63–H66 and 1 more formed, and Si65–H66 and Si65–H68 parted too. The equation doesn't show that, and the energies include it."]}, "run_times": ["search for the step's paths with the learned potential PET-MAD and D3(BJ) (69 atoms): 1,522 s on 16 vCPUs (AMD EPYC).", "first guesses at the step's saddles with the learned potential PET-MAD and D3(BJ) (69 atoms): 211 s on 16 vCPUs (AMD EPYC).", "searches for saddles and their ends with a learned potential, and not DFT, 2 runs (69 atoms): 23 to 26 s each on one shared H100.", "relaxations with a learned potential, and not DFT, 2 runs (69 atoms): 38 to 49 s each on one shared H100.", "checks of the proposed structures with the learned potential PET-MAD and D3(BJ), 2 runs (69 atoms): 24 to 35 s each on 8 vCPUs (Intel Xeon).", "r²SCAN+rVV10 relaxation in our DFT code, with the learned potential PET-MAD choosing the steps, 8 runs (64 to 69 atoms): 187 to 1,223 s each on 16 vCPUs (AMD EPYC, Intel Xeon).", "r²SCAN+rVV10 single point in our DFT code, with a search for lower electronic states, 9 runs (64 to 69 atoms): 1,110 to 7,461 s each on 16 vCPUs (AMD EPYC, AMD EPYC 9755, Intel Xeon).", "r²SCAN+rVV10 relaxation of a molecule in our DFT code, with the learned potential PET-MAD choosing the steps (5 atoms): 16 s on 8 vCPUs (AMD EPYC).", "r²SCAN+rVV10 single point of a molecule in our DFT code, with a search for lower electronic states (5 atoms): 19 s on 8 vCPUs (AMD EPYC).", "r²SCAN+rVV10 search for saddles and their ends in our DFT code, with the learned potential PET-MAD choosing the steps (69 atoms): 1,651 s on 16 vCPUs (AMD EPYC).", "a run of our DFT code that needed more memory (69 atoms): 769 s on 16 vCPUs (AMD EPYC).", "r²SCAN+rVV10 single point in our DFT code, with a search for lower electronic states (69 atoms): 1,291 s on 32 vCPUs (AMD EPYC 9755).", "search for the lowest product with the learned potential PET-MAD and D3(BJ) (69 atoms): 212 s on 16 vCPUs (AMD EPYC).", "rev-vdW-DF2 single point in our DFT code, with a search for lower electronic states, 2 runs (64 to 69 atoms): 635 to 727 s each on 16 vCPUs (AMD EPYC).", "RPBE single point in our DFT code, with a search for lower electronic states, 2 runs (64 to 69 atoms): 801 to 1,653 s each on 16 vCPUs (AMD EPYC, Intel Xeon).", "rev-vdW-DF2 single point of a molecule in our DFT code, with a search for lower electronic states (5 atoms): 16 s on 8 vCPUs (AMD EPYC).", "RPBE single point of a molecule in our DFT code, with a search for lower electronic states (5 atoms): 9 s on 8 vCPUs (AMD EPYC).", "rev-vdW-DF2 single points on 2 structures in our DFT code, with a search for lower electronic states (69 atoms): 1,372 s on 16 vCPUs (AMD EPYC).", "RPBE single points on 2 structures in our DFT code, with a search for lower electronic states (69 atoms): 1,997 s on 16 vCPUs (Intel Xeon 6975P-C).", "r²SCAN+rVV10 force constants by finite differences in our DFT code, 3 runs (64 to 69 atoms): 818 to 2,867 s each on 16 vCPUs (AMD EPYC).", "r²SCAN+rVV10 force constants by finite differences in our DFT code (5 atoms): 67 s on 8 vCPUs (AMD EPYC)."]}